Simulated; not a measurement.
{"formula": "CaNi4O8", "space_group": "R-3m", "property": "magnetic ground state among collinear orders", "method": {"name": "r²SCAN+U (U = 2.4 eV on Ni)", "program": "dft", "known_error": "On oxides and halides with a U in our tests, it told rightly whether a magnet has a net moment or is an antiferromagnet in 158 of 184, missed measured ordered moments by 0.3 μB on average, and gave an order to 10 of 11 that really have none."}, "notes": ["The moments are spins alone, and a site's is that within a sphere whose radius is about 0.4 of its atom's shortest bond.", "A label such as Ni1 counts that element's sites, in the structure's order.", "In our tests on oxides of divalent Mn or Ni, the gap in r²SCAN with a U was mostly too narrow, by up to 1.8 eV.", "The nearest spins form triangles, whose three spins can't all be opposed. So a non-collinear order, which this search leaves out, may be lower."], "caution": "Some of these results are doubtful; see the notes after them.", "structure": {"cell": {"a": 5.662, "c": 16.746}, "sites": [["Ca", "3a", 0, 0, 0], ["Ni", "3b", 0, 0, 0.5], ["Ni", "9d", 0.5, 0, 0.5], ["O", "6c", 0, 0, 0.2233], ["O", "18h", 0.1557, 0.8443, 0.1073]], "relaxed_in": "r²SCAN+U (U = 2.4 eV on Ni)", "starting_structure": "a calculated one from the Materials Project"}, "values": {"magnetic_order": "antiferromagnetic", "kind_of_order_is_decided_in_this_method": true, "net_moment_μB_per_formula_unit": 0.0, "site_moments_μB": {"Ni1": [1.68, -1.68], "Ni2": [0.03, -0.03, 0.0], "O2": [0.06, -0.06]}, "list_of_orders": [{"order": "the ground state's order (spins opposed in 2/3 of the Ni1–Ni1 pairs at 5.66 Å and 1/3 at 6.47 Å)", "energy_meV_per_magnetic_atom": -2.7}, {"order": "spins opposed in 2/3 of the Ni1–Ni1 pairs at 5.66 Å and 2/3 at 6.47 Å", "energy_meV_per_magnetic_atom": -2.0}, {"order": "spins opposed in none of the Ni1–Ni1 pairs at 5.66 Å and all at 6.47 Å", "energy_meV_per_magnetic_atom": -0.6}, {"order": "parallel spins", "energy_meV_per_magnetic_atom": 0}]}, "ground_state": {"method": "r²SCAN+U", "program": "dft", "energy_above_hull_meV_per_atom": 24}, "notes_on_the_results": {"notes": ["By their coarse meshes of k-points, the list's energies can be several meV off.", "Spins are opposed in 2/3 of the Ni1–Ni1 pairs at 5.66 Å and in 1/3 at 6.47 Å. The spins form alternating (101) layers, 4.7 Å apart.", "This is the lowest state found from five collinear starts. The list's distances and energies, per magnetic atom, are from rougher runs with fewer k-points, on the structure relaxed from parallel spins. With the full k-points, and relaxed only where that promised a gain, this state lies 2.7 meV per magnetic atom below parallel spins. The list leaves out the state without moments, which lies at +1857. The atoms that count as magnetic here are 1/4 of the Ni."]}}